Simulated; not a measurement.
{"formula": "Cu2MgSiSeS3", "space_group": "Cm", "property": "point defect", "of": {"defect": "F on S's site", "site": ["S", "2a", 0.8867, 0, 0.7336]}, "method": {"name": "DD-RSH-CAM supercell at one k-point, with the atoms held where r²SCAN left them after a search in PBEsol, and corrected for its size", "program": "VASP 6.6.1, with our DFT code for the band gap and the permittivities, and pydefect 0.10.1 for the correction", "known_error": "Seventeen donors' levels were 0.19 eV from measured ones on average, but the six deeper than 0.1 eV were 0.4 off and the worst 1.7."}, "notes": ["Charges from +1 to −1 were calculated, in a supercell of 48 atoms whose images lie 10.1 Å apart. There, at one mean-value k-point, away from Γ, VASP relaxed twelve defect structures with PBEsol, and then, with r²SCAN, the best at each charge that the defect held. A relaxation stops, often at its first step in the second functional, once it is predicted to gain under 4 meV more in the first or 8 meV in the second, and that gain is counted. One that runs out of steps may have up to 50 meV left. The size correction (after Kumagai and Oba) uses a static permittivity of 8.4 to 8.6 by axis. Of two sites it is on the one that is lowest at a charge of +1, by 0.08 eV in PBEsol. Its other charges were started only there, and on another site its levels may differ.", "Only the nearest neighbours are listed, so longer bonds may be left out.", "The remaining notes are on the crystal's structure and ground state.", "r²SCAN puts Cu's and Ag's filled d levels too high, so such a compound's gap is typically 0.6 to 1.1 eV too narrow, and can close."], "values": {"host_band_gap_eV": 3.37, "stable_charges": [1, -1], "transition_levels": [{"charges": "+1/-1", "above_valence_band_eV": 2.14, "below_conduction_band_eV": 1.23}]}, "structure": {"cell": {"a": 7.73, "b": 7.718, "c": 6.441, "beta": 126.28}, "sites": [["Cu", "4b", 0, 0.236, 0], ["Mg", "2a", 0.4921, 0, 0.4727], ["Si", "2a", 0.9837, 0, 0.4826], ["Se", "2a", 0.3494, 0, 0.746], ["S", "2a", 0.8867, 0, 0.7336], ["S", "4b", 0.3639, 0.2769, 0.234]], "relaxed_in": "r²SCAN", "starting_structure": "a calculated one from the Open Quantum Materials Database"}, "ground_state": {"method": "r²SCAN", "program": "our DFT code", "energy_above_hull_meV_per_atom": 15, "magnetic_order": "none"}, "notes_on_the_results": {"notes": ["VASP then ran DD-RSH-CAM on four of the defect's structures and on the perfect cell, with the atoms held. Those are the states that were stable in r²SCAN or might become so, and the hybrid hasn't tested any other charge. The valence-band top is the perfect cell's highest level, moved by r²SCAN's step from its k-point to the true top, and the gap of 3.4 eV is DD-RSH-CAM's by our DFT code. DD-RSH-CAM's share of exact exchange falls from 100% at short range to 16% at long range, which is the inverse of the crystal's electronic permittivity, and is half way between at 0.4 Å. In our tests DD-RSH-CAM gives Cu₂O its measured gap, but makes those of CuCl, CuBr and CuI 0.5 to 0.8 eV too wide.", "As the Fermi level rises through the gap, the defect's charge goes from +1 to −1. (+1/−1) lies 2.14 eV above the valence-band top and 1.23 eV below the conduction-band bottom. It takes more than one electron at once (negative U), and there the charge 0 lies 0.51 eV higher.", "Counting from the valence-band top, the study from r²SCAN's energies, in HSE06's gap of 2.7 eV, has (+1/−1) at 1.60 eV. That puts (+1/−1) 1.09 eV below HSE06's conduction-band bottom.", "At a charge of +1, it has 1 Si at 1.71 Å and 1 Mg at 2.06 Å, where S had 1 Si at 2.15 Å, 2 Cu at 2.29 Å and 1 Mg at 2.46 Å (of which 2 Cu are now 3.51 to 3.53 Å away), and lies 0.9 Å off the site. At a charge of −1, it has 1 Mg at 1.88 Å and 2 Cu at 2.25 Å, where S had 1 Si at 2.15 Å, 2 Cu at 2.29 Å and 1 Mg at 2.46 Å (of which 1 Si is now 3.05 Å away), and lies 1.0 Å off the site, and one Mg atom has moved 0.7 Å towards the defect's site."]}, "run_times": {"this_property": ["Our DFT code, r²SCAN DFPT permittivity and Born charges with their ground state (8 atoms, 100 k-points, further k-points of its own for the field's response): 33 s on 16 vCPUs (AMD EPYC).", "Our DFT code, RPA@r²SCAN dielectric matrix at one q-point with its ground state (8 atoms, 4 k-points, 646 empty bands, 150 eV screening cutoff): 18 s on 16 vCPUs (AMD EPYC).", "Our DFT code, DD-RSH-CAM single point (8 atoms, 60 k-points): 59 s on 16 vCPUs (AMD EPYC).", "Our DFT code, DD-RSH-CAM's screened stand-in single point with band energies (8 atoms, 60 k-points, bands at 3 k-points): 82 s on 16 vCPUs (AMD EPYC).", "Our DFT code, r²SCAN single point (8 atoms, 60 k-points): 10 s on 4 vCPUs (AMD EPYC).", "Our DFT code, HSE06 single point with band energies (8 atoms, 60 k-points, bands at 3 k-points): 53 s on 16 vCPUs (AMD EPYC).", "Our DFT code, r²SCAN single point with band energies (8 atoms, 128 k-points, bands at 4 k-points): 16 s on 4 vCPUs (AMD EPYC).", "Our DFT code, r²SCAN DFPT Γ-point phonons, permittivity and Born charges with their ground state (8 atoms, 100 k-points, further k-points of its own for the field's response): 38 s on 16 vCPUs (AMD EPYC).", "pydefect, finite-size charge corrections, 16 runs: 2 to 3 s each on 4 vCPUs (AMD EPYC), summing to 37 s.", "Its runs, timed or not, include those on the perfect crystal, and the semilocal search for the defect's structures."]}}